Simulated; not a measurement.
{"formula": "SrB4O6F2", "space_group": "P-1", "property": "large polarons", "method": {"name": "r²SCAN, by Fröhlich's model and Feynman's solution of it, from the band masses, the Born charges and the vibrations at Γ", "program": "dft", "known_error": "In our tests on six simple semiconductors and halides, the electrons' coupling lay within 20% of the value that follows from measurements in five (listed by Devreese, arXiv:cond-mat/0004497) and was half of it in CuCl (whose measured phonon we took from memory), and holes, edges of d or f bands and compounds of Pb, Bi or Po weren't tested."}, "notes": ["Masses are in electron masses, at the polar phonons' energy from each band edge, and α is the Fröhlich coupling. The model leaves out short-range forces, which can trap a carrier whatever its α.", "Here k is in the reciprocal vectors of the cell that is given.", "The remaining notes are on the crystal's structure and ground state.", "The gap in r²SCAN is typically 20 to 30% too narrow, by our tests."], "caution": "Some of these results are doubtful; see the notes after them.", "values": {"electron_frohlich_coupling": 2.93, "electron_polaron_binding_meV": 211, "electron_polaron_mass_m_e": 1.2, "hole_frohlich_coupling": 14.7, "hole_polaron_binding_meV": null, "hole_polaron_mass_m_e": null, "mean_longitudinal_polar_phonon_meV": 69}, "structure": {"cell": {"a": 6.485, "b": 6.56, "c": 9.236, "alpha": 68.4, "beta": 77.26, "gamma": 60.6}, "sites": [["Sr", "2i", 0.2064, 0.1218, 0.2667], ["B", "2i", 0.1245, 0.2281, 0.7298], ["B", "2i", 0.3178, 0.5959, 0.2801], ["B", "2i", 0.2897, 0.4318, 0.8282], ["B", "2i", 0.3492, 0.8073, 0.6997], ["O", "2i", 0.0837, 0.762, 0.2966], ["O", "2i", 0.1142, 0.4238, 0.7556], ["O", "2i", 0.2243, 0.6831, 0.8093], ["O", "2i", 0.3286, 0.0196, 0.7294], ["O", "2i", 0.3937, 0.3515, 0.3146], ["O", "2i", 0.4688, 0.6987, 0.2307], ["F", "2i", 0.2545, 0.892, 0.5452], ["F", "2i", 0.279, 0.3021, -0.008]], "relaxed_in": "r²SCAN", "starting_structure": "a calculated one from the Open Quantum Materials Database"}, "ground_state": {"method": "r²SCAN", "program": "dft", "energy_above_hull_meV_per_atom": 4, "magnetic_order": "none"}, "notes_on_the_results": {"notes": ["ε∞ is 2.24 and ε₀ is 4.73, and 1/ε∞ − 1/ε₀, as a mean over directions, is 0.234. The longitudinal polar modes that screen most lie between 21 and 183 meV. One mean stands for them only roughly.", "Electrons, at Γ: the conductivity mass is 0.65, and α uses ⟨√m⟩² = 0.65. Summed over the polar modes, α is 2.93, and with a mean phonon of 69 meV the length √(ħ/2mω) is 9.2 Å. The polaron is bound by 211 meV, and its mass is 1.2.", "Holes, at a point near k = (0.28, 0.42, 0.18): the conductivity mass is 13, and α uses ⟨√m⟩² = 16. Summed over the polar modes, α is 14.72, and with a mean phonon of 68 meV the length √(ħ/2mω) is 1.9 Å. The polaron is bound by 1760 meV, and its mass is 22000. With the band's anisotropy, the coupling is taken to add to the polaron's mass as α = 17.78 would in a round band. By direction and band, the masses run from about 5.9 to 47 or more, so one mass stands for them only roughly. The polaron's binding and mass count as no value, since so strongly coupled a carrier may well trap itself and hop, which a large polaron's model doesn't describe."]}, "run_times": {"this_property": ["r²SCAN DFPT Γ-point phonons, permittivity and Born charges with their ground state (26 atoms, 32 k-points, further k-points of its own for the field's response): 44 s on 16 vCPUs (AMD EPYC).", "r²SCAN single point with band energies, 2 runs (26 atoms, 32 k-points): 23 s (bands at 393 k-points) and 56 s (bands at 189 k-points) on 16 vCPUs (Intel Xeon).", "r²SCAN single point with band energies (26 atoms, 32 k-points, bands at 1 k-point): 15 s on 4 vCPUs (Intel Xeon).", "Together these used 34 vCPU-minutes."]}}